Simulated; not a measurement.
{"formula": "PaBr2Cl2", "space_group": "Cmmm", "property": "relaxed structure and formation energy", "method": {"name": "r²SCAN+rVV10", "program": "dft", "known_error": "On compounds of Pa to Cm in our tests, with or without rVV10, it missed over 50 measured formation enthalpies by 0.07 to 0.08 eV per atom and 147 volumes by 2.2% on average. Its competing phases and elements may have used any of our builds. Put on one zero, their energies agreed within 0.13 meV per atom in nine of ten, but about one magnetic run in fifty ended in another state."}, "notes": ["A learned potential took the relaxation's first steps, and DFT finished it. No distortion of lower symmetry was looked for, except any that an order of spins or orbitals brings, so the crystal may be unstable against one.", "The values with spin–orbit coupling rest on a further run, with no atom moved and the spins started along c. All the others leave it out. With Pa to Cm we haven't tested the coupling's effect on the formation energy against measurement, and it can differ much between functionals and between programs.", "The hull is built from a list of measured and predicted phases of these elements, in the same method. Most of those were relaxed by a learned potential and then loosely by DFT, which in a few left the potential's cell as it was.", "In our tests the cohesive energies of Th to Cm missed by up to 1 eV per atom.", "Our list of phases has no other structure of this formula, so none was compared.", "Few compounds of Pa have been made, so a missing competing phase is likelier than usual.", "A partly filled 5f shell has several states in r²SCAN, and a calculation can end in one that is up to 0.1 eV per atom above the lowest, with another gap and another ranking of the magnetic orders.", "The moments on protactinium are the spins alone, without the orbital moment, which opposes the spin and is usually as large or larger. The real moments on protactinium, and their order, may be quite different, or they may vanish.", "Protactinium has no stable isotope, so this crystal is radioactive.", "Its gap is called direct or indirect in the zone of the magnetic cell, which is twice as large as the crystal's primitive cell and folds its bands. r²SCAN puts the filled 5f levels of protactinium too high and the empty ones too low, so the real gap may be much wider than r²SCAN's, as it was by 1.5 to 2 eV in our tests of three dioxides.", "r²SCAN+rVV10 can choose the wrong magnetic order, or give one to a crystal that really has none."], "values": {"formation_energy_eV_per_atom": -1.893, "energy_above_hull_meV_per_atom": 99, "cohesive_energy_eV_per_atom": 4.38, "band_gap_eV": 0.83, "gap_is_direct": false, "least_direct_gap_eV": 0.85, "density_g_per_cm3": 4.7, "volume_Å3_per_atom": 32.59, "magnetic_order": "antiferromagnetic", "kind_of_order_is_decided_in_this_method": true, "net_moment_μB_per_formula_unit": 0.0, "formation_energy_with_spin_orbit_eV_per_atom": -1.905, "band_gap_with_spin_orbit_eV": 0.75, "dimensions_of_bonding": 1, "is_polar": false, "nearest_neighbours_Å": {"Pa–Cl": 2.54, "Pa–Br": 2.88}, "neighbours": {"Pa": "2 Cl at 2.54 Å (180° apart) and 4 Br at 2.88 Å [PaCl₂Br₄ octahedron, angles 84 to 96°]", "Br": "2 Pa at 2.88 Å (96° apart)", "Cl": "1 Pa at 2.54 Å"}, "lowest_mixture_of_other_formulas": [{"formula": "PaBr4", "space_group": "I4_1/a", "share_of_atoms": 0.5, "formation_energy_eV_per_atom": -1.688, "structure_is_by_analogy": true}, {"formula": "PaCl4", "space_group": "I4_1/a", "share_of_atoms": 0.5, "formation_energy_eV_per_atom": -2.297, "structure_is_by_analogy": true}], "energy_above_that_mixture_meV_per_atom": 99}, "structure": {"cell": {"a": 8.451, "b": 8.993, "c": 4.289}, "sites": [["Pa", "2a", 0, 0, 0], ["Br", "4h", 0.2279, 0, 0.5], ["Cl", "4i", 0, 0.2826, 0]], "relaxed_in": "r²SCAN+rVV10", "before_relaxation": {"source": "a calculated one from the Alexandria database", "space_group": "Cmmm", "cell": {"a": 9.06, "b": 10.351, "c": 4.281}, "sites": [["Pa", "2a", 0, 0, 0], ["Br", "4h", 0.2153, 0, 0.5], ["Cl", "4i", 0, 0.2451, 0]]}}, "notes_on_the_results": {"notes": ["Through its 4 Br and 2 Cl, Pa shares edges with 2 Pa.", "The strongest bonds, judged by their lengths, form chains, and the shortest contact between those is Br–Cl at 3.70 Å.", "Without a learned potential's first steps, DFT ends in a similar structure, which isn't clearly lower.", "The formation energy is relative to tetragonal Pa, solid Br₂ and Cl₂ molecules.", "The PaBr₄ in the mixture lies 4 meV per atom below a measured form, which is in space group I4_1/amd (COD 1527192).", "The PaCl₄ in the mixture lies 2 meV per atom below a measured form, which is in space group I4_1/amd (COD 4031206)."]}, "run_times": {"relaxation_and_ground_state": ["The learned potential PET-MAD, first guess at the structure, which DFT may not use (5 atoms): 17 s on 4 vCPUs (AMD EPYC).", "r²SCAN+rVV10 single point, 12 runs (spin-polarised): from 31 s (5 atoms, 128 k-points, light settings) to 1.8 min (5 atoms, 256 k-points) on 4 vCPUs (Intel Xeon), summing to 10 min.", "r²SCAN+rVV10 single point, 5 runs (10 atoms, spin-polarised): from 19 s (64 k-points, light settings) to 58 s (128 k-points) on 16 vCPUs (Intel Xeon), summing to 2.8 min.", "r²SCAN+rVV10 relaxation, 10 runs (spin-polarised): from 15 s (5 atoms, 252 k-points, 2 steps) to 2.6 min (10 atoms, 72 k-points, 9 steps) on 16 vCPUs, summing to 14 min.", "r²SCAN+rVV10 relaxation, 2 runs (5 atoms, spin-polarised): 51 s (54 k-points, 2 steps) and 2.2 min (48 k-points, 6 steps) on 4 vCPUs (Intel Xeon).", "r²SCAN+rVV10 single point, 8 runs (light settings): from 8 s (5 atoms, 128 k-points) to 16 s (10 atoms, 60 k-points, spin-polarised) on 4 vCPUs (Intel Xeon), summing to 1.8 min.", "r²SCAN+rVV10 single point, 2 runs (10 atoms, 64 k-points, spin-polarised, light settings): 5 to 11 s each on 16 vCPUs.", "r²SCAN+rVV10 relaxation, 4 runs (10 atoms, spin-polarised): from 9 s (128 k-points, 2 steps) to 24 s (72 k-points, 8 steps) on 16 vCPUs (Intel Xeon), summing to 59 s.", "r²SCAN+rVV10 single point with band energies, 2 runs (10 atoms, 108 k-points, spin-polarised): 12 s (bands at 41 k-points) and 17 s (bands at 100 k-points) on 16 vCPUs (Intel Xeon).", "r²SCAN+rVV10 single point with band energies (10 atoms, 32 k-points, bands at 11 k-points, spin-polarised): 30 s on 4 vCPUs (Intel Xeon).", "r²SCAN+rVV10+SOC single point with band energies (10 atoms, 32 k-points, bands at 11 k-points): 13 s on 16 vCPUs (Intel Xeon).", "Together these used 6.0 vCPU-hours."]}}